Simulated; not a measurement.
{"formula": "AgWCl6", "space_group": "P-1", "property": "magnetic ground state among collinear orders", "method": {"name": "r²SCAN+U+rVV10 (U = 3 eV on W)", "program": "dft", "known_error": "On oxides and halides with a U in our tests, it told rightly whether a magnet has a net moment or is an antiferromagnet in 158 of 184, missed measured ordered moments by 0.3 μB on average, and gave an order to 10 of 11 that really have none. Its competing phases and elements may have used any of our builds. Put on one zero, their energies agreed within 0.13 meV per atom in nine of ten, but about one magnetic run in fifty ended in another state."}, "notes": ["The moments are spins alone, and a site's is that within a sphere whose radius is about 0.4 of its atom's shortest bond. That holds only a third to three quarters of a 4d or 5d ion's spin.", "The values with spin–orbit coupling rest on a further run, with no atom moved and the spins started along c. All the others leave it out.", "The magnetic orders were compared without spin–orbit coupling, which is strong on W, and can change which is lowest.", "A U can give moments to a compound with one d electron that really has none, as it does the metal SrVO₃, and VO₂, whose ions really pair.", "With a U, an order of the d orbitals can distort a crystal far more than it really does."], "caution": "Some of these results are doubtful; see the notes after them.", "structure": {"cell": {"a": 6.137, "b": 6.191, "c": 6.717, "alpha": 62.63, "beta": 63.48, "gamma": 60.4}, "sites": [["Ag", "1a", 0, 0, 0], ["W", "1h", 0.5, 0.5, 0.5], ["Cl", "2i", 0.1013, 0.4452, 0.7355], ["Cl", "2i", 0.2771, 0.9028, 0.2618], ["Cl", "2i", 0.4467, 0.7171, 0.7332]], "relaxed_in": "r²SCAN+U+rVV10 (U = 3 eV on W)", "starting_structure": "a calculated one from the Alexandria database"}, "values": {"magnetic_order": "ferromagnetic", "kind_of_order_is_decided_in_this_method": false, "net_moment_μB_per_formula_unit": 1.0, "magnetisation_T": 0.062, "site_moments_μB": {"W": 0.66}, "with_spin_orbit": {"sizes_of_spin_moments_μB": {"W": 0.63}, "net_spin_moment_μB_per_formula_unit": 0.96}, "without_it_on_the_same_k_points": {"sizes_of_spin_moments_μB": {"W": 0.66}, "net_spin_moment_μB_per_formula_unit": 1.0}, "list_of_orders": [{"order": "parallel spins", "energy_meV_per_magnetic_atom": 0}, {"order": "spins opposed in none of the W–W pairs at 6.14 Å, all at 6.20 Å, half at 6.72 Å and none at 6.78 Å", "energy_meV_per_magnetic_atom": 0.5}, {"order": "spins opposed in none of the W–W pairs at 6.14 Å, all at 6.20 Å, half at 6.72 Å and all at 6.78 Å", "energy_meV_per_magnetic_atom": 1.2}, {"order": "spins opposed in all of the W–W pairs at 6.14 Å, half at 6.20 Å, none at 6.72 Å and all at 6.78 Å", "energy_meV_per_magnetic_atom": 2.2}]}, "ground_state": {"method": "r²SCAN+U+rVV10", "program": "dft", "energy_above_hull_meV_per_atom": 6}, "notes_on_the_results": {"notes": ["By their coarse meshes of k-points, the list's energies can be several meV off.", "The crystal's relaxation began in space group R-3 with 8 atoms in the primitive cell, and didn't keep that symmetry.", "The magnetic order is undecided, since the lowest states are too close to rank with confidence. One of them has opposed spins and no net moment, and the values are for another.", "This is the lowest state found from ten collinear starts. The list's distances and energies, per W, are from rougher runs with fewer k-points, on the structure relaxed from parallel spins. With the two compared states relaxed and with the full k-points, the best other state lies within 0.1 meV per W of it. The gap depends on the order: in r²SCAN+U+rVV10 and on the same k-points, another state, with opposed spins and no net moment, has a gap that is 0.50 eV wider. The list leaves out further states, from +2.8 up.", "The electrons with a U may settle in several states, and this is the lowest that a search found in this cell. The orbitals with a U have less symmetry than the starting structure, and the atoms were free to follow. A run that starts from free atoms' orbitals, with high parallel spins, ends instead in a metal. That lies 18 meV per atom above the lowest state that a search of the orbitals finds, with both on a starting guess that a learned potential had relaxed and DFT hadn't.", "The gap in r²SCAN+U+rVV10 may be too narrow, but a U on Mo or W can also open a gap in a crystal that is really a metal."]}}